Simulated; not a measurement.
{"formula": "MgVF4", "space_group": "Cmmm", "property": "refractive index and optical absorption", "method": {"name": "r²SCAN+U by independent particles, moved to HSE06's gap, without excitons, local fields, phonons or spin–orbit coupling", "program": "dft", "known_error": "We have no test on magnets, and in our tests on 54 other crystals with direct gaps over 1.2 eV, it missed the refractive index measured below the gap by 3% on average."}, "notes": ["In a magnet one shift for all transitions is crude, and those within an ion's own shell, which colour many such crystals, are missing.", "The onsets share the error of HSE06's gap. In our tests on 44 magnetic insulators of 3d metals, HSE06 missed the measured gap, mostly an edge of absorption, by 0.7 eV on average, and was usually too wide.", "The remaining notes are on the crystal's structure and ground state.", "In our tests on five chlorides and bromides, the gap in r²SCAN with a U was up to 1.5 eV too narrow. We have tested no fluoride, whose gap may be several eV too narrow.", "r²SCAN+U can choose the wrong magnetic order, or give one to a crystal that really has none."], "values": {"refractive_index_at_long_wavelengths": 1.47, "electronic_permittivity": 2.16, "refractive_index_at_589_nm": 1.48, "refractive_index_at_589_nm_by_polarisation": {"along a": 1.46, "along b": 1.47, "along c": 1.5}, "birefringence_at_long_wavelengths": 0.036, "birefringence_at_589_nm": 0.039, "abbe_number": 81, "onset_of_direct_absorption_at_1_per_μm_eV": 5.97, "onset_above_band_gap_eV": 1.96, "onset_of_direct_absorption_at_10_per_μm_eV": 6.02, "direct_absorption_at_589_nm_per_μm": 0, "efficiency_of_an_ideal_solar_cell_0.5_μm_thick_by_direct_absorption_percent": 0.0}, "structure": {"cell": {"a": 6.733, "b": 6.71, "c": 3.103}, "sites": [["Mg", "2a", 0, 0, 0], ["V", "2c", 0.5, 0, 0.5], ["F", "4g", 0.2931, 0, 0], ["F", "4j", 0, 0.1896, 0.5]], "relaxed_in": "r²SCAN+U (U = 1 eV on V)", "starting_structure": "a calculated one from the Alexandria database"}, "ground_state": {"method": "r²SCAN+U", "program": "dft", "energy_above_hull_meV_per_atom": 5, "magnetic_order": "antiferromagnetic"}, "notes_on_the_results": {"notes": ["Every transition is moved up by 1.00 eV, which makes the least direct gap 4.05 eV, as in HSE06. The band gap in HSE06 is 4.01 eV, and without phonons nothing is absorbed between the two.", "The transition across r²SCAN+U's least direct gap is forbidden or nearly so: its Kane energy 2|p|²/m is under 0.01 eV. No transition at that point up to 3.0 eV higher has a mean Kane energy of 1 eV.", "Direct absorption that is under 1 per μm, but can still matter in a thick piece, begins at the least direct gap of 4.05 eV.", "The polarisations' onsets lie close together: their spread, from where one reaches 1 per μm to where all do, is 0.02 eV.", "Up to 11 eV, the mean ε₂, smoothed, has a peak of 0.83 at 6.1 eV."]}, "run_times": {"this_property": ["HSE06 single point with band energies (12 atoms, 36 k-points, bands at 4 k-points, spin-polarised): 53 s on 16 vCPUs (Intel Xeon).", "r²SCAN+U single point with independent-particle optics, 2 runs (12 atoms, 256 k-points, spin-polarised): 17 s (1 k-point for the optics, 29 empty bands) and 4.8 min (43 empty bands) on 16 vCPUs (AMD EPYC).", "Together these used 95 vCPU-minutes."]}}